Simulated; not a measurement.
{"conductor": "MoP (WC type)", "boundary": "(32-51) twin boundary", "disorientation_deg": 52, "series": ["The resistance of grain boundaries in MoP (WC type): twins by 180° about the boundary's normal", "The resistance of the (32-51) twin boundary in WC type conductors"], "method": "Landauer transmission at zero bias between two semi-infinite perfect crystals, from plane-wave PAW DFT in our DFT code, in r²SCAN, PBEsol and LAK (the meta-GGA of Lebeda, Aschebrock and Kümmel), all on one structure. The junction's potential comes from a slab of 154 atoms, with about 15 Å or more of each crystal, k-points that span 57 Å or more, Fermi–Dirac occupations at 300 K and no search for lower electronic states. Each crystal's potential comes from a bulk run of its own. The plane waves fade out smoothly around 450 eV in r²SCAN, 300 eV in PBEsol and 570 eV in LAK. The conductance per area, G, is averaged over the electrons' energies at 300 K, with the atoms at rest, and is summed over 526 inequivalent k-points in r²SCAN, which the program refined. With G₁ and G₂ the perfect crystals' ballistic conductances, the specific resistance is 1/G − (1/G₁ + 1/G₂)/2, a formula that takes the arriving electrons' directions to be randomised. 1 fΩ m² is 10⁻¹⁵ Ω m². In r²SCAN, PBEsol and LAK we left out the program's second self-consistent run, at 300 K and on refined k-points.", "structure_found_by": "The clean boundary is flat, ordered and at 0 K. 1,585 trials on interatomic potentials, ranked by the learned potential PET-MAD, proposed its forms, at the crystal's own composition. r²SCAN relaxed the best in a periodic bicrystal, whose boundaries are about 12 Å apart, and this is the lowest that ended soundly, or the simplest that ties with it. It was then set between two perfect crystals at r²SCAN's lattice, which were held at the offset of that bicrystal's grains, and r²SCAN relaxed the 19 Å between them again, in a slab with about 7 Å or more of each.", "tests": "On 15 ordered grain boundaries in 11 conductors, 25 Å of each crystal in the slab changed the resistance by at most 0.5%. Relaxing a region about 10 Å thicker around each of those boundaries changed its resistance by at most 2%. As a second code, SIESTA with TBtrans repeated 200 of our smaller ordered boundaries in PBEsol, on the same structures and by the same formula. Of those, 95 had a guest, and 183 were drawn at random. It gave no result on 2 more. Our DFT code's whole resistance differed from SIESTA's by a median 1.3%, and by at most 20%.", "lab_check": "We found no usable measurement of the resistance of a boundary or fault in such a compound. On elemental metals' clean boundaries this method missed its lab check, as in earlier studies, since real polycrystals resisted up to several times as much.", "results": {"r²SCAN": {"specific_resistance_fOhm_m2": 2.86, "conductance_per_fOhm_m2": 0.222, "perfect_crystal's_ballistic_conductance_per_fOhm_m2": 0.609, "percent_of_channels_reflected": 63.6, "program's_estimate_of_the_k_sum's_error_in_the_conductance_percent": 0.8}, "PBEsol": {"specific_resistance_fOhm_m2": 2.69, "conductance_per_fOhm_m2": 0.2335, "perfect_crystal's_ballistic_conductance_per_fOhm_m2": 0.628, "percent_of_channels_reflected": 62.8, "program's_estimate_of_the_k_sum's_error_in_the_conductance_percent": 0.8}, "LAK": {"specific_resistance_fOhm_m2": 3.02, "conductance_per_fOhm_m2": 0.2123, "perfect_crystal's_ballistic_conductance_per_fOhm_m2": 0.593, "percent_of_channels_reflected": 64.2, "program's_estimate_of_the_k_sum's_error_in_the_conductance_percent": 0.8}}, "range_across_methods_as_percent_of_their_mean": 11.7, "resistivity_that_one_such_boundary_across_a_line_every_10_nm_would_add_uOhm_cm": {"r²SCAN": 28.6, "PBEsol": 26.9, "LAK": 30.2}, "copper_calculated_likewise": {"boundary": "Σ5 (210)[001] symmetric tilt boundary", "specific_resistance_fOhm_m2": {"r²SCAN": 0.142, "PBEsol": 0.14, "LAK": 0.146}, "this_boundary's_over_that": {"r²SCAN": 20, "PBEsol": 19, "LAK": 21}}, "the_boundary": {"about": "In r²SCAN, for the clean boundary in the periodic bicrystal. A bond joins unlike atoms within 3.07 Å. An atom is disturbed if its neighbours lie, as a root mean square, over a tenth of the shortest bond from their places in either grain.", "lattice_constants_A": [3.235, 3.235, 3.181], "energy_J_m2": 1.886, "excess_volume_A3_per_A2": 0.3, "repeat's_area_A2": 45.8, "the_boundary's_plane_is": "no mirror or glide plane", "disturbed_atoms_per_nm2": 43.7, "net_bonds_missing_per_nm2": 10.9, "shortest_distances_A": {"bicrystal": {"Mo–Mo": 2.61, "Mo–P": 2.27, "P–P": 2.5}, "bulk": {"Mo–Mo": 3.18, "Mo–P": 2.45, "P–P": 3.18}}}, "its_electrons": {"method": "r²SCAN", "percent_reflected_at_0.15_eV_below_the_Fermi_level_at_it_and_0.15_eV_above": [62, 63, 64], "least_and_most_Bader_charge_e": {"between_the_crystals": {"P": [-0.92, -0.64], "Mo": [0.65, 0.84]}, "in_the_lower_crystal": {"P": -0.81, "Mo": 0.81}}}, "structure": {"repeat_in_the_plane_A": [[6.4437, 0.0, 0.0], [0.7048, 7.103, 0.0]], "lower_crystal": {"fills_the_heights_below_A": 3.078, "vectors_A": [[6.4437, 0.0, 0.0], [0.7048, 7.103, 0.0], [-1.5706, -2.6939, 0.63]], "atoms_A": [["Mo", 4.85, 3.609, 5.966], ["P", 3.253, 3.079, 7.751]]}, "atoms_between_A": [["P", 5.689, 0.629, 3.338], ["Mo", 3.28, 0.179, 3.45], ["P", 4.823, 5.035, 3.969], ["Mo", 2.412, 4.588, 4.073], ["P", 3.253, 2.344, 4.6], ["Mo", 0.839, 1.893, 4.703], ["P", 2.386, 6.753, 5.227], ["Mo", 6.417, 6.303, 5.327], ["P", 0.814, 4.058, 5.857], ["Mo", 4.849, 3.611, 5.968], ["P", 5.695, 1.355, 6.506], ["Mo", 3.283, 0.918, 6.599], ["P", 4.825, 5.781, 7.126], ["Mo", 2.413, 5.325, 7.221], ["P", 3.252, 3.09, 7.747], ["Mo", 0.846, 2.633, 7.855], ["P", 1.671, 0.381, 8.358], ["Mo", 6.419, 7.043, 8.515], ["P", 0.816, 4.776, 8.999], ["Mo", 4.867, 4.338, 9.095], ["P", 5.683, 2.118, 9.656], ["Mo", 3.28, 1.615, 9.709], ["Mo", 2.422, 6.04, 10.342], ["P", 4.814, 6.472, 10.357], ["Mo", 0.872, 3.344, 10.937], ["P", 3.439, 3.768, 11.022], ["P", 1.535, 1.096, 11.346], ["Mo", 5.662, 0.665, 11.598], ["P", 0.75, 5.449, 12.043], ["Mo", 3.278, 0.47, 12.657], ["P", 2.249, 2.767, 13.064], ["Mo", 4.717, 3.192, 13.156], ["P", 3.851, 5.444, 13.683], ["Mo", 6.224, 5.975, 14.026], ["P", 4.803, 1.141, 14.352], ["Mo", 0.71, 1.538, 14.485], ["P", 6.309, 3.766, 14.953], ["Mo", 2.282, 4.229, 15.113], ["P", 1.478, 6.48, 15.606], ["Mo", 3.867, 6.922, 15.716], ["P", 2.334, 2.066, 16.24], ["Mo", 4.731, 2.518, 16.352], ["P", 3.894, 4.759, 16.864], ["Mo", 6.311, 5.202, 16.976], ["P", 4.762, 0.347, 17.496], ["Mo", 0.731, 0.803, 17.602], ["P", 6.327, 3.045, 18.134], ["Mo", 2.294, 3.495, 18.234], ["P", 1.454, 5.744, 18.763], ["Mo", 3.867, 6.184, 18.871], ["P", 2.324, 1.327, 19.388], ["Mo", 4.736, 1.774, 19.501], ["P", 3.895, 4.023, 20.02], ["Mo", 6.303, 4.469, 20.139], ["P", 5.464, 6.715, 20.654], ["Mo", 0.724, 0.066, 20.756], ["P", 6.333, 2.306, 21.284], ["Mo", 2.301, 2.757, 21.379]], "upper_crystal": {"fills_the_heights_above_A": 21.65, "vectors_A": [[-6.4437, 0.0, 0.0], [-0.7048, -7.103, 0.0], [1.5706, 2.6939, 0.63]], "atoms_A": [["Mo", 2.298, 3.494, 18.237], ["P", 3.896, 4.024, 20.023]]}}, "run_times": ["r²SCAN relaxation between two leads, in our DFT code (102 atoms): 132 s on 32 vCPUs (AMD EPYC 9755).", "r²SCAN transmission in our DFT code (154 atoms): 162 s on one H100.", "PBEsol transmission in our DFT code (154 atoms): 125 s on one H100.", "LAK transmission in our DFT code (154 atoms): 194 s on one H100."]}